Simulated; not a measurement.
{"formula": "Mg4AlB10", "space_group": "P6/mmm", "property": "optical response and colour of a metal", "method": {"name": "r²SCAN", "program": "dft", "known_error": "In our tests on 21 metals, its reflectance near 633 nm missed the measured one by 4 percentage points in the median, but by 19 to 28 in copper, TiN and AuAl₂, and in an earlier test by 38 in VN."}, "notes": ["The spectrum is that of independent particles, without local fields or spin–orbit coupling. The free electrons' damping isn't calculated, but taken as 0.1 eV. The transitions between bands are smeared by 0.1 eV, and their lifetimes, which would smooth peaks and dips, are left out.", "A reflectance is a flat surface's at normal incidence, and the colour is that of its mirror reflection in daylight. They and ε are means over polarisations. The film is free-standing and has that mean ε, and the sunlight is AM1.5G. The sphere is far smaller than the wavelength, and a value for a range is a mean over photon energy. The dip is the lowest clear local minimum from 390 to 750 nm, and its place is only rough.", "The lowest plasmon is taken as the first energy at which ε₁ rises through zero with an ε₂ under 2, or under 5 if that zero is sharp."], "structure": {"cell": {"a": 3.052, "c": 17.272}, "sites": [["Mg", "2e", 0, 0, 0.1965], ["Mg", "2e", 0, 0, 0.3985], ["Al", "1a", 0, 0, 0], ["B", "2d", "1/3", "2/3", 0.5], ["B", "4h", "1/3", "2/3", 0.091], ["B", "4h", "1/3", "2/3", 0.2964]], "relaxed_in": "r²SCAN", "starting_structure": "a calculated one from the Materials Project"}, "values": {"unscreened_plasma_energy_of_free_electrons_eV": 6.57, "least_unscreened_plasma_energy_over_polarisations_eV": 5.57, "polarisation_of_plasmon_and_onset": "across c", "lowest_plasmon_eV": null, "interband_onset_eV": null, "reflectance_percent": {"450 nm": 35, "550 nm": 40, "633 nm": 49, "650 nm": 51}, "permittivity_at_633_nm": {"ε1": -3.4, "ε2": 5.6}, "dip_in_reflectance": {"wavelength_nm": 540, "reflectance_percent": 40}, "interband_ε2": {"0.5 eV": 18, "0.75 eV": 3.7, "1 eV": 5.4, "1.25 eV": 7.3, "1.5 eV": 3.1, "2 eV": 4.9, "3 eV": 4.7, "5 eV": 7.3}, "plasmonic_quality_−ε1/ε2_at_633_nm": 0.61, "colour_CIELAB": {"L*": 71, "a*": 2, "b*": 6, "C*": 6}, "sunlight_absorbed_by_an_opaque_piece_percent": 35, "daylight_through_a_10_nm_film_percent": 55, "width_of_hyperbolic_range_eV": 0.0, "absorption_of_a_small_sphere_in_water_um2_per_um3": {"400 to 700 nm": 34, "700 to 1350 nm": 8.1}, "mean_interband_ε2_from_800_to_2500_nm": 6.0}, "ground_state": {"method": "r²SCAN", "program": "dft", "energy_above_hull_meV_per_atom": 0, "magnetic_order": "none"}, "notes_on_the_results": {"notes": ["The free electrons' plasma energy is 6.57 eV (7.0 across c and 5.6 along c). The plasmon is given for light polarised across c, where the crystal conducts best. That polarisation's ε₁ first rises through zero at 2.11 eV, but with an ε₂ of 5.7 that is too damped to count as a plasmon. That polarisation has no plasmon up to 18 eV. By axis, the lowest plasmons are: none under 8 eV (a zero at 2.11 eV is too damped) across c and 2.66 eV along c.", "Up to 8 eV, the mean ε₂ of the transitions between bands has local peaks of 9.4 at 1.2 eV, 8.6 at 2.6 eV and 13 at 5.2 eV. For light polarised across c, the ε₂ of the transitions between bands is already over 1 at 0.3 eV, the lowest energy that is looked at, so no onset is given.", "At 633 nm, by axis, ε is −2.2 + 5.1i across c and −5.9 + 6.7i along c. Depending on the polarisation, it reflects 43% across c and 60% along c, a contrast of 17 points.", "Between 0.5 and 5 eV, a small sphere of it in water absorbs with its most prominent peak at 3.32 eV, where its cross-section for each volume is 46 μm² per μm³ and ε is −1.4 + 4.3i for the polarisation that absorbs most. The sphere's plasmon needs ε₁ near −3.5 and a small ε₂.", "From 5.24 eV to 7.78 eV, ε₁ is negative for one polarisation and positive for another, and that is the widest of several such stretches. But to count as hyperbolic it has to be larger in size than ε₂ in both, and no such range is 0.05 eV wide. Within that stretch it comes nearest at 6.79 eV, where ε is 5.2 + 8.8i across c and −5.9 + 9.5i along c."]}, "run_times": {"this_property": ["r²SCAN single point with independent-particle optics (15 atoms, 588 k-points, 49 empty bands, k·p interpolation between the k-points): 12 min on 4 vCPUs (AMD EPYC)."]}}